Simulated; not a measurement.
{"formula": "Cs2RbInP2", "space_group": "Ibam", "property": "point defect", "of": {"defect": "C on P's site"}, "method": {"name": "HSE06 supercell at one k-point, with the atoms held where r²SCAN+rVV10 left them after a search in PBEsol, and corrected for its size", "program": "VASP 6.6.1, with our DFT code for the band gap and the permittivities, and pydefect 0.10.1 for the correction"}, "notes": ["Charges from +3 to −1 were calculated, in a supercell of 48 atoms whose images lie 10.4 Å apart. There, at one mean-value k-point, away from Γ, VASP relaxed 19 defect structures with PBEsol, and then, with r²SCAN+rVV10, the best at each charge that the defect held. A relaxation stops, often at its first step in the second functional, once it is predicted to gain under 4 meV more in the first or 8 meV in the second, and that gain is counted. One that runs out of steps may have up to 50 meV left. The size correction (after Kumagai and Oba) uses a static permittivity of 9.5 to 14.1 by axis.", "VASP then ran HSE06 on six of the defect's structures and on the perfect cell, with the atoms held. Those are the states that were stable in r²SCAN or might become so, and the hybrid hasn't tested any other charge. The valence-band top is the perfect cell's highest level, moved by r²SCAN's step from its k-point to the true top, and the gap of 1.6 eV is HSE06's by our DFT code.", "The remaining notes are on the crystal's structure and ground state.", "The gap in r²SCAN+rVV10 is typically 20 to 30% too narrow, by our tests."], "caution": "Some of these results are doubtful; see the notes after them.", "structure": {"cell": {"a": 7.793, "b": 15.658, "c": 6.931}, "sites": [["Cs", "8j", 0.2345, 0.3218, 0], ["Rb", "4a", 0, 0, 0.25], ["In", "4b", 0.5, 0, 0.25], ["P", "8j", 0.1808, 0.5909, 0]], "relaxed_in": "r²SCAN+rVV10", "starting_structure": "a calculated one from the Alexandria database"}, "values": {"host_band_gap_eV": 1.55, "stable_charges": [2, 1, 0], "transition_levels": [{"charges": "+2/+1", "above_valence_band_eV": 0.39, "below_conduction_band_eV": 1.16}, {"charges": "+1/0", "above_valence_band_eV": 0.84, "below_conduction_band_eV": 0.72}]}, "ground_state": {"method": "r²SCAN+rVV10", "program": "our DFT code", "energy_above_hull_meV_per_atom": 0, "magnetic_order": "none"}, "notes_on_the_results": {"notes": ["As the Fermi level rises through the gap, the defect's charge goes from +2 to +1, then 0. (+2/+1) lies 0.39 eV above the valence-band top and 1.16 eV below the conduction-band bottom. (+1/0) lies 0.84 eV above the valence-band top and 0.72 eV below the conduction-band bottom. No negative state was found to be stable in the gap (though the crossing (0/−1) lies only 0.18 eV inside the conduction band).", "Counting from the valence-band top, the study from r²SCAN+rVV10's energies, in the same gap, has (+2/+1) at 0.38 eV; (+1/0) at 0.73 eV.", "At a charge of 0, with one unpaired electron and 58% of the atoms' spin on one C and one P, it has 1 P at 1.73 Å, 2 In at 2.29 Å and 1 Cs at 3.28 Å, where P had 2 In at 2.65 Å, 2 Rb at 3.35 Å and 2 Cs at 3.51 to 3.68 Å (of which 1 Cs is now 6.37 Å away and 2 Rb are now 5.43 Å away), and lies 3.2 Å off the site, and one P atom has moved 0.8 Å away from the defect's site. At a charge of +1, with two unpaired electrons and 50% of the atoms' spin on one C and one P, it has 1 P at 1.75 Å, 2 In at 2.19 Å and 1 Cs at 3.41 Å, where P had 2 In at 2.65 Å, 2 Rb at 3.35 Å and 2 Cs at 3.51 to 3.68 Å (of which 1 Cs is now 6.35 Å away and 2 Rb are now 5.21 Å away), and lies 3.1 Å off the site, and one P atom has moved 0.7 Å away from the defect's site. At a charge of +2, with one unpaired electron and 59% of the atoms' spin on one C, two P and two In, it has 1 P at 1.71 Å, 2 In at 2.19 to 2.25 Å and 1 Cs at 3.40 Å, where P had 2 In at 2.65 Å, 2 Rb at 3.35 Å and 2 Cs at 3.51 to 3.68 Å (of which 1 Cs is now 6.35 Å away and 2 Rb are now 5.25 Å away), and lies 3.1 Å off the site.", "Each charge's spin was chosen at a k-point that splits degenerate levels, and in PBEsol unless another came close there, so a higher one may be the true one. At a charge of 0, +1 and +2 it has moved so far that it is really an interstitial beside a vacancy. Only the nearest neighbours are listed, so longer bonds may be left out.", "In r²SCAN another spin lay about as low at a charge of +2. The hybrid wasn't run with that spin, so such a charge may be more stable than it seems here."], "on_the_method": {"known_error": "Only two deep acceptors' levels were checked, which were 0.06 and 0.13 eV deeper than measured."}}, "run_times": {"this_property": ["Our DFT code, r²SCAN single point, 2 runs (12 atoms): 11 s (24 k-points) and 16 s (96 k-points) on 4 vCPUs (Intel Xeon).", "Our DFT code, r²SCAN single point with band energies, 3 runs (12 atoms): from 14 s (48 k-points, bands at 4 k-points) to 22 s (24 k-points, bands at 30 k-points) on 4 vCPUs (Intel Xeon), summing to 52 s.", "Our DFT code, HSE06 single point with band energies (12 atoms, 32 k-points, bands at 2 k-points): 1.7 min on 16 vCPUs (AMD EPYC).", "Our DFT code, r²SCAN DFPT Γ-point phonons, permittivity and Born charges with their ground state (12 atoms, 48 k-points, further k-points of its own for the field's response): 43 s on 16 vCPUs (AMD EPYC).", "pydefect, finite-size charge corrections, 28 runs: 2 to 4 s each on 4 vCPUs, summing to 80 s.", "Its runs, timed or not, include those on the perfect crystal, and the semilocal search for the defect's structures."]}}